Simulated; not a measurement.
{"material": "amorphous SiO₂/largely crystalline HfO₂ with an oxide layer of 50% B and 50% V", "family": "dipole layers between amorphous silica and largely crystalline hafnia", "design": {"dopant": "B", "codopant": "V", "share": 50}, "added_cations_1e14_per_cm2": {"B": 3.63, "V": 3.63}, "method": "Learned potentials made this structure. NEP89 quenched the two films, and PET-MAD relaxed them, and then, with every mass set to 25 u, melted the middle of the stack at 5000 K, held it at 3200 K for 4.5 ps, cooled it to 1400 K in 9 ps and then to 100 K, and relaxed it. r²SCAN at 500 eV (PAW, Γ point, dipole correction) then relaxed it for up to 12 steps, towards 0.12 eV/Å. Atoms tagged 0 stayed where the potentials put them, and those tagged 2 moved as one body. The undoped stacks' and crystalline oxides' values were calculated beforehand in the DFT code, with the same PAW files. A threshold shift is the vacuum step of a blank, which is the same stack with a layer of HfO₂, less this stack's.", "check_against_measurements": "This method missed its check: for six elements, differences between mean shifts were 0.32 V off, where 0.25 was allowed and predicting no change gives 0.44. That supports a large change's direction, and not its size. The other quantities are unchecked. No measured shift was compared for B. No measured shift was compared for V.", "limits": "There is no silicon channel, gate metal or fixed charge, and the layer was put at the interface by hand. The potentials have no explicit long-range electrostatics. PET-MAD's energies favour large dipoles more than r²SCAN's do, so it probably exaggerates differences between layers. The slab's free faces can set its gap. The melt's height is fixed by an assumed volume for each oxide, which the added thickness mostly repeats.", "note": "This is one small glass. Its step scatters from glass to glass by 0.6 to 1.2 V, depending on the layer, so only the mean of many is a prediction. A state's shares are as the DFT code divides it among the atoms, and another division would give other shares.", "zero_of_the_shifts": "The blank only adds HfO₂ to HfO₂, which should shift nothing, yet its vacuum step lies 0.26 ± 0.05 V from that of the stack with no layer, for an unknown cause. So the zero of these shifts is unsure by about that much, and those from the blank were mostly more negative than the measured ones. This layer's mean shift is negative from the blank and positive from the stack with no layer, so the calculation doesn't show which way it moves a threshold.", "threshold_shift_of_all_cells_V": {"mean": -0.164, "standard_error": 0.074, "cells": 119, "mean_from_the_stack_with_no_layer": 0.111}, "r2SCAN": {"vacuum_step_hafnia_less_silica_eV": 0.165, "slab_gap_eV": 1.668, "highest_filled_state_shares": {"Si": 0.0, "O": 0.95, "Hf": 0.04, "V": 0.0, "B": 0.0}, "lowest_empty_state_shares": {"Si": 0.0, "O": 0.27, "Hf": 0.03, "V": 0.7, "B": 0.0}, "threshold_shift_V": -0.561, "largest_force_left_eV_per_angstrom": 0.095, "dopants": {"B": {"effective_coordination_number": 2.97, "oxygen_bond_angstrom": 1.371, "share_of_its_oxygens_on_Si": 0.33, "share_of_its_oxygens_on_Hf": 0.75}, "V": {"effective_coordination_number": 3.95, "oxygen_bond_angstrom": 1.746, "share_of_its_oxygens_on_Si": 0.17, "share_of_its_oxygens_on_Hf": 0.72}}, "Si_O_Si_bridges": 42, "oxygens_on_one_Si": 12, "O_O_bonds": 0}, "structure_from_the_learned_potentials": {"cell_angstrom": [10.5, 10.5, 30.0], "elements": "Si O O Si Si Si Si O O Si Si O Si O O O O O O Si O O Si O O O O Si O Si O Si O O O O O O Si O O O Si O Si O Si Si O Si O Si Si O O Si O O O O O O O Si O Si O O O O O O O O O O Hf O O O O O O Hf Hf O Hf Hf Hf Hf O Hf O O Hf Hf Hf O O O O O O Hf Hf O O O O O O O Hf O O Hf O O O O O Hf O Hf O O O O O O O Hf O Hf O Hf Hf O O O Hf O Hf Hf V O O B O B O O V O V O O B O O O V O O O O B O", "tags": "111001111100101010001101100110101000101010111000011100101001101101110101111211211211111112111211211121221121112122111221211122121221121121112211111111111111111111111111", "positions_angstrom": [[9.199, 1.541, 13.458], [4.242, 4.501, 10.613], [2.937, 8.145, 11.186], [3.596, 3.694, 6.522], [5.059, 10.08, 8.342], [8.435, 6.737, 13.161], [1.359, 5.246, 15.584], [5.559, 1.875, 14.126], [8.783, 3.056, 13.054], [2.394, 6.8, 11.884], [6.963, 6.134, 8.11], [6.933, 4.547, 8.4], [10.472, 10.434, 11.186], [4.485, 0.013, 5.132], [5.146, 4.004, 13.15], [4.47, 0.942, 7.646], [1.401, 0.668, 11.303], [0.477, 1.61, 7.789], [4.698, 9.013, 7.195], [1.615, 8.083, 6.981], [3.601, 6.038, 12.619], [10.204, 5.773, 9.26], [4.222, 6.594, 6.475], [8.002, 3.734, 10.644], [0.051, 3.823, 11.17], [10.227, 4.294, 7.132], [6.672, 10.283, 8.509], [4.136, 9.213, 11.095], [2.724, 2.144, 13.037], [5.058, 1.201, 6.129], [6.519, 10.122, 16.639], [3.952, 9.093, 5.731], [10.024, 10.428, 9.638], [4.401, 7.62, 5.195], [2.312, 8.982, 5.772], [0.42, 6.954, 6.909], [1.256, 7.215, 12.978], [8.428, 6.353, 7.407], [4.293, 3.231, 9.609], [5.656, 6.439, 7.218], [0.099, 8.943, 11.842], [4.059, 3.789, 8.07], [2.861, 1.264, 11.642], [3.348, 2.118, 10.353], [7.219, 3.258, 9.319], [4.502, 2.638, 5.678], [7.608, 0.792, 7.61], [0.862, 3.185, 7.606], [8.03, 2.126, 8.481], [6.591, 7.308, 11.046], [9.373, 0.712, 12.08], [0.736, 4.816, 10.086], [9.959, 5.845, 7.648], [2.048, 3.235, 6.506], [7.854, 7.682, 11.973], [10.395, 0.1, 8.043], [6.886, 7.056, 9.469], [1.39, 3.783, 9.033], [3.802, 5.15, 5.874], [4.158, 9.772, 9.595], [3.842, 0.016, 12.004], [8.996, 0.065, 7.181], [2.734, 6.034, 15.354], [4.761, 5.069, 12.036], [0.916, 9.347, 7.782], [9.078, 4.032, 11.81], [5.791, 2.604, 9.703], [5.55, 8.506, 11.326], [6.688, 1.162, 6.294], [1.763, 5.819, 10.785], [2.917, 7.122, 7.39], [6.074, 5.926, 11.693], [3.367, 10.165, 20.63], [10.306, 3.12, 18.024], [2.664, 9.388, 17.955], [6.76, 0.268, 24.868], [1.768, 2.778, 18.027], [0.815, 0.734, 17.96], [8.69, 6.044, 23.228], [3.453, 4.029, 18.297], [8.22, 0.94, 14.53], [9.954, 4.004, 22.487], [7.905, 1.951, 17.331], [10.271, 5.187, 18.408], [3.395, 7.395, 16.594], [1.415, 4.756, 17.159], [6.911, 5.438, 16.177], [7.362, 4.808, 19.333], [0.063, 2.438, 21.46], [5.288, 5.844, 23.738], [9.166, 7.665, 21.134], [5.565, 2.471, 22.003], [5.394, 6.778, 16.133], [3.6, 9.435, 23.696], [5.056, 7.194, 20.289], [10.322, 5.966, 21.817], [7.626, 7.622, 22.522], [1.407, 3.525, 20.093], [10.263, 7.431, 18.092], [5.332, 8.907, 18.962], [6.672, 4.845, 24.712], [8.473, 5.207, 17.535], [0.392, 7.545, 22.992], [5.52, 9.886, 23.677], [5.042, 2.751, 18.772], [6.302, 8.482, 21.261], [7.434, 2.71, 22.778], [6.126, 6.143, 21.912], [6.393, 3.311, 20.248], [3.477, 7.71, 21.36], [2.012, 2.507, 22.613], [9.126, 2.215, 20.174], [2.764, 0.579, 22.44], [6.086, 7.915, 23.848], [9.223, 5.049, 20.117], [6.751, 10.004, 20.112], [7.636, 6.102, 14.374], [6.405, 0.3, 22.06], [4.646, 4.131, 22.714], [1.451, 8.168, 16.165], [3.534, 6.576, 24.24], [2.861, 4.056, 21.592], [6.486, 3.705, 15.166], [9.771, 7.787, 16.092], [8.569, 9.301, 23.139], [9.913, 0.836, 22.583], [3.629, 6.502, 18.377], [8.925, 2.431, 24.817], [5.021, 1.735, 16.95], [1.861, 5.67, 22.205], [4.48, 1.322, 23.264], [9.297, 1.285, 18.476], [2.284, 2.484, 16.013], [8.202, 0.96, 23.698], [6.098, 4.244, 17.787], [10.206, 9.288, 21.904], [8.326, 4.087, 23.913], [6.6, 6.514, 19.212], [1.167, 0.787, 20.62], [4.017, 2.471, 20.709], [2.484, 7.703, 22.996], [1.479, 9.634, 22.744], [4.606, 10.368, 17.709], [6.743, 1.519, 15.77], [1.252, 9.922, 16.573], [8.606, 10.161, 19.541], [7.801, 7.663, 16.432], [5.706, 3.197, 14.097], [0.203, 1.669, 14.158], [0.471, 7.653, 19.28], [1.271, 4.126, 14.368], [4.049, 5.218, 20.216], [1.704, 2.448, 14.434], [9.153, 5.549, 12.332], [2.13, 10.358, 19.519], [5.729, 0.898, 19.228], [9.624, 7.81, 13.768], [0.189, 8.041, 12.841], [1.996, 0.12, 15.345], [3.137, 1.26, 18.605], [0.81, 8.876, 19.848], [6.288, 8.518, 15.837], [10.041, 9.796, 16.243], [0.816, 6.46, 19.855], [4.412, 9.043, 16.104], [10.433, 5.986, 15.603], [3.655, 5.248, 18.913], [6.509, 8.779, 14.31]]}, "structure_after_r2SCAN": {"cell_angstrom": [10.5, 10.5, 30.0], "elements": "Si O O Si Si Si Si O O Si Si O Si O O O O O O Si O O Si O O O O Si O Si O Si O O O O O O Si O O O Si O Si O Si Si O Si O Si Si O O Si O O O O O O O Si O Si O O O O O O O O O O Hf O O O O O O Hf Hf O Hf Hf Hf Hf O Hf O O Hf Hf Hf O O O O O O Hf Hf O O O O O O O Hf O O Hf O O O O O Hf O Hf O O O O O O O Hf O Hf O Hf Hf O O O Hf O Hf Hf V O O B O B O O V O V O O B O O O V O O O O B O", "tags": "111001111100101010001101100110101000101010111000011100101001101101110101111211211211111112111211211121221121112122111221211122121221121121112211111111111111111111111111", "positions_angstrom": [[9.198, 1.574, 13.409], [4.163, 4.487, 10.593], [2.831, 8.218, 11.131], [3.596, 3.694, 6.522], [5.059, 10.08, 8.342], [8.407, 6.753, 13.075], [1.319, 5.297, 15.446], [5.625, 1.906, 13.92], [8.797, 3.106, 13.059], [2.35, 6.854, 11.829], [6.963, 6.134, 8.11], [6.933, 4.547, 8.4], [10.456, 10.464, 11.157], [4.485, 0.013, 5.132], [5.039, 4.078, 13.135], [4.47, 0.942, 7.646], [1.392, 0.675, 11.26], [0.477, 1.61, 7.789], [4.698, 9.013, 7.195], [1.615, 8.083, 6.981], [3.604, 6.146, 12.532], [10.185, 5.764, 9.258], [4.222, 6.594, 6.475], [8.011, 3.717, 10.637], [0.06, 3.825, 11.166], [10.227, 4.294, 7.132], [6.672, 10.283, 8.509], [4.086, 9.223, 11.079], [2.718, 2.21, 12.937], [5.058, 1.201, 6.129], [6.479, 10.136, 16.452], [3.952, 9.093, 5.731], [10.003, 10.425, 9.617], [4.401, 7.62, 5.195], [2.312, 8.982, 5.772], [0.42, 6.954, 6.909], [1.205, 7.23, 12.927], [8.428, 6.353, 7.407], [4.281, 3.22, 9.596], [5.656, 6.439, 7.218], [0.061, 8.978, 11.811], [4.059, 3.789, 8.07], [2.85, 1.268, 11.595], [3.341, 2.079, 10.284], [7.217, 3.258, 9.318], [4.502, 2.638, 5.678], [7.608, 0.792, 7.61], [0.862, 3.185, 7.606], [8.03, 2.126, 8.481], [6.544, 7.302, 11.001], [9.364, 0.786, 12.008], [0.73, 4.817, 10.076], [9.959, 5.845, 7.648], [2.048, 3.235, 6.506], [7.814, 7.698, 11.9], [10.395, 0.1, 8.043], [6.866, 7.093, 9.428], [1.39, 3.783, 9.033], [3.802, 5.15, 5.874], [4.153, 9.783, 9.586], [3.823, 0.027, 11.994], [8.996, 0.065, 7.181], [2.688, 6.08, 15.181], [4.711, 5.106, 11.979], [0.916, 9.347, 7.782], [9.085, 4.049, 11.791], [5.787, 2.619, 9.709], [5.458, 8.444, 11.317], [6.688, 1.162, 6.294], [1.748, 5.845, 10.745], [2.917, 7.122, 7.39], [6.064, 5.884, 11.592], [3.395, 10.14, 20.431], [10.3, 3.138, 17.819], [2.657, 9.382, 17.792], [6.781, 0.269, 24.672], [1.756, 2.805, 17.905], [0.821, 0.743, 17.812], [8.711, 6.045, 23.032], [3.453, 4.028, 18.117], [8.226, 0.917, 14.449], [9.975, 4.005, 22.291], [7.845, 2.028, 17.198], [10.256, 5.222, 18.202], [3.364, 7.419, 16.433], [1.424, 4.773, 17.003], [6.854, 5.46, 16.076], [7.371, 4.789, 19.165], [0.079, 2.441, 21.281], [5.308, 5.845, 23.542], [9.184, 7.671, 20.939], [5.589, 2.463, 21.819], [5.336, 6.801, 15.956], [3.621, 9.437, 23.5], [5.077, 7.194, 20.084], [10.344, 5.963, 21.625], [7.647, 7.623, 22.326], [1.418, 3.53, 19.907], [10.182, 7.499, 17.964], [5.347, 8.892, 18.746], [6.693, 4.847, 24.516], [8.453, 5.205, 17.364], [0.413, 7.546, 22.796], [5.541, 9.888, 23.482], [5.039, 2.745, 18.598], [6.325, 8.478, 21.051], [7.455, 2.712, 22.582], [6.153, 6.132, 21.706], [6.408, 3.279, 20.059], [3.512, 7.7, 21.175], [2.033, 2.508, 22.417], [9.167, 2.194, 19.97], [2.785, 0.58, 22.244], [6.106, 7.916, 23.652], [9.239, 5.036, 19.92], [6.753, 10.002, 19.898], [7.601, 6.105, 14.266], [6.426, 0.301, 21.865], [4.667, 4.132, 22.519], [1.411, 8.197, 16.025], [3.554, 6.577, 24.044], [2.894, 4.06, 21.423], [6.466, 3.728, 15.053], [9.696, 7.846, 15.999], [8.589, 9.303, 22.943], [9.933, 0.837, 22.387], [3.619, 6.5, 18.197], [8.946, 2.432, 24.621], [4.985, 1.742, 16.766], [1.882, 5.671, 22.01], [4.501, 1.323, 23.068], [9.285, 1.306, 18.252], [2.308, 2.528, 15.858], [8.223, 0.961, 23.503], [6.062, 4.265, 17.632], [10.229, 9.279, 21.734], [8.347, 4.088, 23.717], [6.607, 6.494, 19.004], [1.221, 0.807, 20.458], [4.024, 2.461, 20.535], [2.504, 7.704, 22.8], [1.5, 9.635, 22.548], [4.588, 10.37, 17.526], [6.718, 1.542, 15.625], [1.223, 9.939, 16.43], [8.578, 10.17, 19.26], [7.725, 7.684, 16.302], [5.695, 3.234, 13.979], [0.202, 1.672, 14.106], [0.436, 7.691, 19.124], [1.186, 4.17, 14.243], [4.064, 5.209, 20.029], [1.682, 2.51, 14.318], [9.153, 5.588, 12.245], [2.148, 10.377, 19.34], [5.709, 0.887, 19.037], [9.575, 7.831, 13.699], [0.143, 8.06, 12.786], [1.995, 0.147, 15.229], [3.132, 1.262, 18.438], [0.801, 8.906, 19.689], [6.228, 8.53, 15.663], [9.993, 9.841, 16.111], [0.814, 6.485, 19.655], [4.369, 9.062, 15.904], [10.391, 6.034, 15.543], [3.659, 5.245, 18.73], [6.469, 8.763, 14.13]]}, "run_times": ["melt and quench of 2 cells with the learned potential PET-MAD, 64 runs (168 atoms): 3,073 to 8,856 s each on 4 vCPUs (AMD EPYC, Intel Xeon).", "r²SCAN relaxation, 128 runs (168 atoms): 133 to 904 s each on 16 vCPUs (AMD EPYC, Intel Xeon).", "HSE06 single point, 4 runs (168 atoms): 426 to 1,150 s each on 16 vCPUs (AMD EPYC, Intel Xeon)."]}